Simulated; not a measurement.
{"material": "amorphous Hf₇₁Y₁₉Si₁₀ oxide", "nominal_atomic_percent": {"Hf": 24.44, "O": 65.58, "Si": 3.44, "Y": 6.54}, "how_its_cells_were_made": "The learned potential PET-MAD-S 1.6 cooled 6 melts of about 99 atoms (starting temperature 4000 to 4500 K) at 88 to 99 K/ps, with its pressure corrected to DFT's, to 45% of their starting temperature, and then to 300 K in a few ps. VASP, in r²SCAN+rVV10 without spin, then relaxed each glass's atoms and volume at 0 K. Springs kept the hot anions from pairing. So fast a quench leaves more disorder than a real glass has, and the composition may really crystallise or unmix.", "cell": "Number 2 of 6. One cell's values scatter about the glass's.", "atoms_in_the_cell": {"Hf": 24, "O": 63, "Si": 3, "Y": 6}, "structure": {"method": "A learned potential's quench, last relaxed in r²SCAN+rVV10 by our DFT code.", "cubic_cell_side_angstrom": 10.54, "positions_angstrom": {"Hf": [[7.96, 10.03, 9.47], [3.58, 5.11, 1.72], [9.23, 2.89, 0.4], [2.36, 2.54, 0.11], [5.35, 7.22, 10.52], [0.99, 1.7, 3.37], [10.19, 7.55, 7.16], [6.57, 2.17, 6.37], [5.63, 2.05, 0.88], [9.58, 3.97, 5.11], [9.81, 9.12, 1.76], [9.51, 2.0, 7.93], [2.92, 9.99, 1.6], [2.68, 6.43, 8.84], [8.32, 6.39, 10.41], [2.26, 5.92, 5.28], [0.24, 4.62, 8.79], [7.03, 4.66, 2.82], [3.84, 3.56, 7.36], [8.34, 7.1, 4.46], [5.15, 7.72, 3.81], [0.61, 9.12, 4.39], [6.36, 9.68, 1.74], [7.48, 9.54, 6.46]], "O": [[4.11, 7.9, 8.9], [0.44, 2.78, 9.78], [6.84, 5.69, 1.02], [7.85, 0.8, 7.6], [6.51, 6.15, 4.09], [1.18, 7.66, 5.61], [3.55, 4.26, 5.32], [1.26, 6.99, 10.37], [9.01, 1.21, 9.8], [5.08, 1.8, 7.7], [9.23, 5.92, 5.95], [9.99, 2.56, 2.22], [5.8, 4.09, 6.91], [7.26, 7.39, 6.3], [10.24, 9.32, 10.35], [8.28, 3.17, 6.62], [9.33, 8.8, 5.56], [8.88, 5.35, 3.36], [2.66, 1.46, 8.91], [7.63, 3.3, 4.21], [1.32, 8.92, 2.3], [6.04, 0.99, 2.49], [4.75, 9.1, 0.59], [4.95, 4.06, 3.04], [6.27, 9.4, 8.15], [3.87, 1.0, 0.59], [3.82, 5.91, 10.44], [2.62, 2.17, 6.43], [7.1, 8.55, 3.27], [3.72, 5.74, 7.28], [10.02, 7.73, 3.43], [10.15, 2.11, 4.78], [0.75, 4.77, 4.45], [4.24, 3.46, 0.52], [2.34, 9.46, 10.29], [6.55, 6.39, 9.01], [1.13, 5.94, 7.45], [10.05, 10.52, 3.36], [1.17, 8.34, 8.27], [5.03, 2.16, 4.92], [2.86, 2.54, 3.42], [2.44, 4.21, 8.92], [7.26, 0.6, 5.18], [9.37, 7.27, 1.22], [5.52, 9.14, 5.56], [6.31, 0.58, 10.27], [2.48, 6.04, 3.18], [4.36, 9.51, 3.08], [0.03, 3.63, 7.12], [7.22, 8.38, 0.14], [2.0, 0.07, 4.25], [0.5, 0.77, 7.42], [3.06, 10.24, 7.1], [1.59, 1.09, 1.5], [9.38, 6.26, 8.62], [8.26, 10.39, 1.44], [4.79, 6.88, 2.02], [9.71, 4.9, 0.43], [3.87, 7.2, 5.17], [8.69, 3.74, 9.02], [1.83, 4.25, 1.24], [8.86, 8.9, 8.06], [7.38, 3.05, 1.37]], "Si": [[2.1, 0.99, 7.44], [4.08, 3.24, 4.19], [1.06, 8.56, 9.86]], "Y": [[7.62, 5.18, 7.49], [0.34, 5.77, 2.23], [5.19, 7.47, 7.06], [8.25, 1.36, 3.35], [4.36, 10.34, 9.08], [4.03, 0.16, 5.14]]}}, "density": {"method": "The volume that VASP's r²SCAN+rVV10 gave after the learned potential's quench.", "known_error": "It was 4% from the measured density (root mean square) in 45 oxide glasses and dense films.", "g_per_cm3": 8.38}, "thermal_conductivity": {"method": "Calculated by the harmonic theory of Allen and Feldman, in r²SCAN+rVV10 without spin, by our plane-wave PAW DFT code. That relaxed the cell's atoms again at its volume, to 0.003 eV/Å, and found its force constants by perturbation theory, at 500 eV and Γ. They were interpolated to 4×4×4 wavevectors, with the long-ranged forces of the Born charges. A mode's diffusivity sums its couplings to the others by the heat flux, and we gave that sum's delta function a Gaussian's standard deviation of 1.2 meV, which is four spacings of the lower half of the modes. The modes have Bose–Einstein statistics, and the structure is frozen at every temperature. Anharmonicity, the long free paths of sound waves, any electrons' heat and a film's interfaces are left out.", "known_error": "It usually reads low, and it failed its check on films. For about 55 bulk oxide glasses at room temperature, it gave a median 0.8 of the measured value, and 0.65 to 1.1 for eight in ten. About a quarter of those were measured as diffusivities, which we multiplied by our own heat capacities. For 19 oxide and nitride films the median was 0.8 too, but that range was 0.5 to 1.6, and it predicted the changes between one laboratory's films no better than assuming none. In–Zn and In–Ga–Zn oxides read 0.45 to 0.75, and no oxide of Hf or Zr could be checked. Other temperatures are nearly unchecked, and the cold values can be much lower still, as Si₃N₄'s was at 100 K.", "at_300_k_w_per_m_k": 0.857, "along_x_y_and_z_at_300_k_w_per_m_k": [0.884, 0.861, 0.824], "by_temperature_w_per_m_k": {"100 K": 0.411, "150 K": 0.577, "200 K": 0.702, "250 K": 0.792, "300 K": 0.857, "400 K": 0.936, "500 K": 0.98, "600 K": 1.01}}, "dielectric_response": {"method": "Perturbation theory in r²SCAN+rVV10 by our DFT code, on a shifted 2×2×2 mesh, with the ions' part from the harmonic modes at Γ. One soft mode can dominate that part in a cell.", "known_error": "These weren't themselves checked against measurements. In 356 oxide cells both constants were a median 2% above those of a method in VASP, whose static constant erred by about 25% against measured oxides. That one was 1.6 to 1.8 times too high for five of nine films with much La or Zr, and only 0.4 to 0.6 of the four highest measured constants, those of Nb₂O₅, SrTa₂O₆, LaLuO₃ and a bismuth borate.", "electronic_dielectric_constant": 4.24, "static_dielectric_constant": 19.4, "mean_born_charges_e": {"Hf": 4.95, "O": -2.42, "Si": 3.5, "Y": 3.9}}, "run_times": ["r²SCAN+rVV10 relaxation, perturbation theory with a field and Allen–Feldman sums in our DFT code (96 atoms): 627 s on 16 vCPUs (AMD EPYC)."]}